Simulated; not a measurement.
{"formula": "Ni6ZnB3", "space_group": "Cmc2_1", "property": "optical response and colour of a metal", "method": {"name": "r²SCAN", "program": "dft", "known_error": "In our tests on 21 metals, its reflectance near 633 nm missed the measured one by 4 percentage points in the median, but by 19 to 28 in copper, TiN and AuAl₂, and in an earlier test by 38 in VN."}, "notes": ["The spectrum is that of independent particles, without local fields or spin–orbit coupling. The free electrons' damping isn't calculated, but taken as 0.1 eV. The transitions between bands are smeared by 0.1 eV, and their lifetimes, which would smooth peaks and dips, are left out.", "A reflectance is a flat surface's at normal incidence, and the colour is that of its mirror reflection in daylight. They and ε are means over polarisations. The film is free-standing and has that mean ε, and the sunlight is AM1.5G. The sphere is far smaller than the wavelength, and a value for a range is a mean over photon energy.", "The lowest plasmon is taken as the first energy at which ε₁ rises through zero with an ε₂ under 2, or under 5 if that zero is sharp. The strongest peak of energy loss can lie far higher. Over 8 eV ε₁ often grazes zero, so the plasmon can be many eV wide, and another zero could have counted. Its energy hasn't been tested against measurement."], "structure": {"cell": {"a": 7.874, "b": 9.395, "c": 5.152}, "sites": [["Ni", "4a", 0, 0.0154, 0], ["Ni", "4a", 0, 0.2273, 0.3089], ["Ni", "8b", 0.1652, 0.461, 0.4295], ["Ni", "8b", 0.2389, 0.2968, 0.0609], ["Zn", "4a", 0, 0.2856, 0.7603], ["B", "4a", 0, 0.4092, 0.1321], ["B", "8b", 0.1899, 0.1012, 0.2336]], "relaxed_in": "r²SCAN", "starting_structure": "a calculated one from the Alexandria database"}, "values": {"unscreened_plasma_energy_of_free_electrons_eV": 2.64, "least_unscreened_plasma_energy_over_polarisations_eV": 1.96, "polarisation_of_plasmon_and_onset": "along a", "lowest_plasmon_eV": 14.83, "interband_onset_eV": null, "reflectance_percent": {"450 nm": 42, "550 nm": 52, "633 nm": 57, "650 nm": 57}, "permittivity_at_633_nm": {"ε1": -3.3, "ε2": 19}, "interband_ε2": {"0.5 eV": 110, "0.75 eV": 55, "1 eV": 37, "1.25 eV": 28, "1.5 eV": 24, "2 eV": 18, "3 eV": 10, "5 eV": 9.1}, "plasmonic_quality_−ε1/ε2_at_633_nm": 0.18, "colour_CIELAB": {"L*": 77, "a*": 1, "b*": 10, "C*": 10}, "sunlight_absorbed_by_an_opaque_piece_percent": 42, "daylight_through_a_10_nm_film_percent": 30, "width_of_hyperbolic_range_eV": 0.0, "absorption_of_a_small_sphere_in_water_um2_per_um3": {"400 to 700 nm": 19, "700 to 1350 nm": 5.4}, "mean_interband_ε2_from_800_to_2500_nm": 44}, "ground_state": {"method": "r²SCAN", "program": "dft", "energy_above_hull_meV_per_atom": 83, "magnetic_order": "none"}, "notes_on_the_results": {"notes": ["The free electrons' plasma energy is 2.64 eV (2.9 along a, 2.9 along b and 2.0 along c). The plasmon is given for light polarised along a, where the crystal conducts best. That polarisation's ε₁ first rises through zero at 2.46 eV, but with an ε₂ of 10 that is too damped to count as a plasmon. The lowest zero that is sharp, or has little loss, is the plasmon at 14.83 eV.", "For light polarised along a, the ε₂ of the transitions between bands is already over 1 at 0.3 eV, the lowest energy that is looked at, so no onset is given. A clear window, in which it stays under 1 just above the plasmon, is looked for only where the plasmon lies under 5 eV.", "At 633 nm, depending on the polarisation, it reflects 55% along a, 58% along b and 56% along c, a contrast of 2 points by the unrounded values.", "The absorption of a small sphere of it in water has no strong, clear peak between 0.5 and 5 eV, but rises to 47 μm² per μm³ by 5 eV. The sphere's plasmon needs ε₁ near −3.5 and a small ε₂.", "From 0.63 eV to 1.57 eV, ε₁ is negative for one polarisation and positive for another, and that is the widest of several such stretches. But to count as hyperbolic it has to be larger in size than ε₂ in both, and no such range is 0.05 eV wide. Within that stretch it comes nearest at 1.20 eV, where ε is −15 + 24i along a, 5.9 + 33i along b and −11 + 32i along c."]}, "run_times": {"this_property": ["r²SCAN single point with independent-particle optics (20 atoms, 336 k-points, 168-point k-mesh for the optics, 256 bands, k·p interpolation between the k-points): 2.1 min on 16 vCPUs (Intel Xeon)."]}}